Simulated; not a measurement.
{"formula": "CaGaAl", "space_group": "P-6m2", "property": "plasma frequency and Fermi velocity", "method": {"name": "r²SCAN", "program": "The DFT code and BoltzTraP2 26.3.1", "known_error": "In our tests on 28 metals, its plasma frequencies missed the measured ones by 13% in the median and were mostly too high, most of all in the magnets Fe and FeSn, at 1.7 and 2.6 times the measured."}, "notes": ["BoltzTraP2 interpolated the bands from 243 irreducible k-points. The sums over the Fermi surface are at 300 K, without spin–orbit coupling. The plasma frequency is Drude's, unscreened. All electrons are taken to have one mean free path λ, which isn't calculated. Correlations that make electrons heavier are left out."], "structure": {"cell": {"a": 4.402, "c": 4.073}, "sites": [["Ca", "1a", 0, 0, 0], ["Ga", "1d", "1/3", "2/3", 0.5], ["Al", "1f", "2/3", "1/3", 0.5]], "relaxed_in": "r²SCAN", "starting_structure": "a calculated one from the Alexandria database"}, "values": {"plasma_frequency_eV": 5.31, "rms_fermi_velocity_1e5_m_per_s": 7.77, "resistivity_times_mean_free_path_1e-16_ohm_m2": 14.0, "lowest_plasma_frequency_eV": 4.04, "highest_plasma_frequency_eV": 7.2, "resistivity_times_mean_free_path_along_best_axis_1e-16_ohm_m2": 8.1, "resistivity_times_mean_free_path_along_worst_axis_1e-16_ohm_m2": 22.1}, "ground_state": {"method": "r²SCAN", "program": "dft", "energy_above_hull_meV_per_atom": 41, "magnetic_order": "none"}, "notes_on_the_results": {"notes": ["The plasma frequency is 4.04 eV in the ab plane and 7.20 along c, with a root mean square of 5.31. On their own k-mesh, these sums have 0.41 states per eV and atom at the Fermi level.", "The resistivity times λ is 22.1 × 10⁻¹⁶ Ω m² in the ab plane and 8.10 along c, with a harmonic mean of 14.0.", "The remaining notes are on the crystal's structure and ground state.", "Another structure of this formula, one from Alexandria in space group Pnma, lies 40 meV per atom below the crystal."]}, "run_times": {"this_property": ["r²SCAN single point with band energies, 3 runs (3 atoms, 810 k-points): from 13 s (bands at 320 k-points) to 15 s (bands at 243 k-points) on 4 vCPUs (Intel Xeon), summing to 43 s.", "BoltzTraP2, band interpolation and Boltzmann transport, 2 runs (3 atoms, 3 bands): 9 s (112 irreducible k-points) and 10 s (243 irreducible k-points) on 4 vCPUs (AMD EPYC).", "Together these used 4.1 vCPU-minutes."]}}